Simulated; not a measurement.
{"formula": "LaPd4In6", "space_group": "P-6m2", "property": "plasma frequency and Fermi velocity", "method": {"name": "r²SCAN", "program": "The DFT code and BoltzTraP2 26.3.1", "known_error": "In our tests on 28 metals, its plasma frequencies missed the measured ones by 13% in the median and were mostly too high, most of all in the magnets Fe and FeSn, at 1.7 and 2.6 times the measured."}, "notes": ["BoltzTraP2 interpolated the bands from 209 irreducible k-points. The sums over the Fermi surface are at 300 K, without spin–orbit coupling. The plasma frequency is Drude's, unscreened. All electrons are taken to have one mean free path λ, which isn't calculated. Correlations that make electrons heavier are left out."], "values": {"plasma_frequency_eV": 4.7, "rms_fermi_velocity_1e5_m_per_s": 6.95, "resistivity_times_mean_free_path_1e-16_ohm_m2": 16.7, "lowest_plasma_frequency_eV": 4.06, "highest_plasma_frequency_eV": 5.76, "resistivity_times_mean_free_path_along_best_axis_1e-16_ohm_m2": 11.3, "resistivity_times_mean_free_path_along_worst_axis_1e-16_ohm_m2": 22.1}, "structure": {"cell": {"a": 7.817, "c": 4.348}, "sites": [["La", "1a", 0, 0, 0], ["Pd", "1c", "1/3", "2/3", 0], ["Pd", "3k", 0.7942, 0.2058, 0.5], ["In", "3j", 0.5345, 0.4655, 0], ["In", "3k", 0.1964, 0.8036, 0.5]], "relaxed_in": "r²SCAN", "starting_structure": "a calculated one from the Alexandria database"}, "ground_state": {"method": "r²SCAN", "program": "dft", "energy_above_hull_meV_per_atom": 18, "magnetic_order": "none"}, "notes_on_the_results": {"notes": ["The plasma frequency is 4.06 eV in the ab plane and 5.76 along c, with a root mean square of 4.70. On their own k-mesh, these sums have 0.37 states per eV and atom at the Fermi level.", "The resistivity times λ is 22.1 × 10⁻¹⁶ Ω m² in the ab plane and 11.3 along c, with a harmonic mean of 16.7."]}, "run_times": {"this_property": ["r²SCAN single point with band energies (11 atoms, 225 k-points, bands at 42 k-points): 38 s on 4 vCPUs (AMD EPYC).", "r²SCAN single point with band energies, 4 runs (11 atoms, 225 k-points): from 13 s (bands at 96 k-points) to 39 s (bands at 320 k-points) on 16 vCPUs (AMD EPYC), summing to 1.8 min.", "BoltzTraP2, band interpolation and Boltzmann transport, 3 runs (11 atoms, 6 bands): from 10 s (42 irreducible k-points) to 10 s (209 irreducible k-points) on 4 vCPUs (Intel Xeon), summing to 30 s.", "Together these used 34 vCPU-minutes."]}}